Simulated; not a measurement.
{"formula": "BaMgAu2Al", "space_group": "I-4m2", "property": "electric field gradients and quadrupole couplings", "method": {"name": "r²SCAN", "program": "dft", "known_error": "These runs use's own PAW data, which differ from the ground state's."}, "notes": ["The gradients are for atoms at rest. Vzz is the tensor's principal value of largest size. A coupling is the size of eQVzz/h, for the isotope's tabulated quadrupole moment Q (Stone, IAEA, INDC(NDS)-0833, 2021).", "Spin–orbit coupling is left out, which can move the gradients at and beside Au. In our tests it moved some heavy elements' by next to nothing, and Bi's in Bi₂Se₃ by over half."], "caution": "Some of these results are doubtful; see the notes after them.", "structure": {"cell": {"a": 4.485, "c": 11.983}, "sites": [["Ba", "2a", 0, 0, 0], ["Mg", "2c", 0, 0.5, 0.25], ["Au", "4e", 0, 0, 0.3717], ["Al", "2d", 0, 0.5, 0.75]], "relaxed_in": "r²SCAN", "starting_structure": "a calculated one from the Alexandria database"}, "values": {"sites": {"Ba": {"Vzz_1e21_V_per_m2": 2.81, "asymmetry": 0.0, "isotope": "137Ba", "quadrupole_coupling_size_MHz": 16.0, "highest_NQR_line_MHz": 8.01}, "Mg": {"Vzz_1e21_V_per_m2": 0.78, "asymmetry": 0.0, "isotope": "25Mg", "quadrupole_coupling_size_MHz": 3.74, "highest_NQR_line_MHz": 1.12}, "Au": {"Vzz_1e21_V_per_m2": 18.0, "asymmetry": 0.31, "Vzz_axis": "at right angles to c", "isotope": "197Au", "quadrupole_coupling_size_MHz": 238, "highest_NQR_line_MHz": 121}, "Al": {"Vzz_1e21_V_per_m2": -0.74, "asymmetry": 0.0, "isotope": "27Al", "quadrupole_coupling_size_MHz": 2.63, "highest_NQR_line_MHz": 0.788}}}, "ground_state": {"method": "r²SCAN", "program": "dft", "energy_above_hull_meV_per_atom": 18, "magnetic_order": "none"}, "notes_on_the_results": {"notes": ["By Löwdin's projections in the DFT code, Au's d orbitals hold 9.69 electrons, and dxy + dx²−y² − (dxz + dyz)/2 − dz² is −0.03, with z along the axis of Vzz. These counts move charge from anions to cations, so they compare only between sites with like neighbours, and to about 0.03 electron. A positive imbalance makes Vzz more positive, but uneven p orbitals, which aren't counted, often outweigh it.", "The gradient at Au is less sure than the known error says. Those of linear gold(I) were 11 to 38% too small, and those of square-planar gold(III) up to 1.9 mm/s off, most of all where the measured one is near zero.", "At Ba, Mg and Al, a coarser mesh of k-points may change the gradient by up to a quarter, or by 0.04 × 10²¹ V/m² where it is small."]}, "run_times": {"this_property": ["r²SCAN single point with electric field gradients (5 atoms, 3,888 k-points): 1.9 min on 4 vCPUs (Intel Xeon).", "r²SCAN single point with electric field gradients on a coarser k-mesh as a check (5 atoms, 1,600 k-points): 16 s on 4 vCPUs (Intel Xeon).", "r²SCAN single point (5 atoms, 864 k-points): 23 s on 4 vCPUs (AMD EPYC).", "Together these used 10 vCPU-minutes."]}}